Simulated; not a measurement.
{"formula": "Mg2Ge", "space_group": "Fm-3m", "property": "the elastic constants, and the bulk, shear and Young's moduli, in a hybrid", "method": {"name": "small strains in a hybrid, starting from the crystal as relaxed in B3LYP", "program": "dft", "run_in": "B3LYP", "as_run": ["The DFT code strained the relaxed crystal in B3LYP. Its stresses are corrected for a coarse k-mesh by runs of r²SCAN."], "in_general": "The crystal is strained slightly along each independent direction, in the hybrid that relaxed it and its own magnetic order. Each cell's atoms are relaxed on a coarse k-mesh, and r²SCAN's change of stress on a fine one corrects for that, except in a magnetic or correlated insulator, or where a strain nearly closes r²SCAN's gap. The moduli are Hill's means at 0 K. The DFT code relaxes the crystal and each strained cell's atoms, and gives the stresses. Our own scripts combine them and fit the constants."}, "notes": ["The DFT code strained the relaxed crystal in B3LYP. Its stresses are corrected for a coarse k-mesh by runs of r²SCAN."], "values": {"bulk_modulus_in_GPa": 52, "shear_modulus_in_GPa": 47, "Young's_modulus_in_GPa": 108}, "structure": {"cell": {"a": 6.408}, "sites": [["Mg", "8c", 0.25, 0.25, 0.25], ["Ge", "4a", 0, 0, 0]], "relaxed_in": "B3LYP", "starting_structure": "a measured one from the Crystallography Open Database"}, "notes_on_the_results": {"notes": ["Elastic constants in GPa (atoms relaxed under strains of about 1%): C₁₁ = 117, C₁₂ = 19.3, C₄₄ = 45.0.", "A polycrystal, by Hill's mean: bulk modulus 51.9 GPa, shear modulus 46.6 GPa, Young's modulus 108 GPa, Poisson's ratio 0.15.", "Held at the hybrid's lattice and not its own, and with its atoms relaxed, r²SCAN gives a bulk modulus of 51.5 GPa and a shear modulus of 47.5 GPa."]}, "run_times": {"this_calculation": ["r²SCAN relaxation in a fixed cell for the elastic constants (3 atoms, 16×16×16 k-mesh, 1 step): 4 s on 4 vCPUs (AMD EPYC).", "r²SCAN relaxation in a fixed cell for the elastic constants, 2 runs (3 atoms, 16×16×16 k-mesh, 3 steps): 11 to 29 s each on 16 vCPUs (AMD EPYC).", "B3LYP relaxation in a fixed cell for the elastic constants, 2 runs (3 atoms, 5×5×5 k-mesh, 3 steps): 15 s each on 16 vCPUs (AMD EPYC).", "r²SCAN single point for the elastic constants, 4 runs (3 atoms): from 1 s (5×5×5 k-mesh) to 9 s (16×16×16 k-mesh) on 4 vCPUs, summing to 24 s.", "Together these used 21 vCPU-minutes."]}}